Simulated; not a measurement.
{"series": "Wet etching by H₂O₂, as an oxidant, with 6 further water molecules: Si(SiH₃)–SiH₃, with OH or F on the centre", "what_changes": "the number of F groups on the centre", "about": "These values are gathered from the members' own records, and the series may have further members that aren't given here. A pair of members is compared in the methods that have both. The methods disagree on it if two put it in opposite orders, each by more than any stated margin, and it's otherwise too close to tell if one is within that margin. Signs are counted likewise. A percentage is null where the mean size is within the margin. Agreement between methods doesn't show that they're right.", "quantities": [{"quantity": "the free-energy barrier at 25 °C, in kJ/mol, as the largest rise from the separate reactants, their complex or an intermediate", "methods_and_checks": ["Each cluster is a free molecule, whose name gives the bond that breaks after a dash, or as atoms 1 and 2 of its SMILES, and one step's rate isn't a film's etch rate. The functionals' values are def2-TZVPD single points by PySCF 2.15.1, in SMD water unless another continuum is named, on B3LYP-D4's structures, which a learned potential proposed, and with B3LYP-D4's vibrations. Any CCSD(T) is Psi4 1.11's DLPNO, with MP2's correction to the basis limit and ωB97M-V's solvation. The separate reactants are the cluster alone, and the etchant with its waters, each at 1 mol/L but for water, which is pure. Every method's barrier is along the path whose top is the lowest found by ωB97M-V, though it may start from a minimum beside that path, and every method's highest free energy is on that same path, which needn't be the lowest by the other methods. These calculations missed their check against measurements. ωB97M-V's barriers are 13 kJ/mol (17%) off on average for molecules in water, and order 49 of 53 clearly different pairs rightly, but its differences are about as far off as the measured ones are large. Against films' etch rates it's 27 kJ/mol (30%) off for Si, Ge and their compounds, and 44 (54%) too low for metals' oxides. It orders only 24 of 35 clear pairs of films rightly, and wrongly makes nitride faster than silica in dilute HF, and Ge slower than Si in H₂O₂.", "In our oxidations by peroxides, ωB97M-V is on average 14 kJ/mol (about 12% of the barrier) above CCSD(T) at 100 highest saddles whose O–O is over 1.7 Å, by up to 49, but on average level with it at 292 shorter ones. So a barrier with a long O–O is probably too high, and its choice between two mechanisms with unlike O–O lengths is unreliable.", "The products' complex is the lowest oxidised form that was found, which may lie further steps beyond the last saddle."], "members": [{"member": "Si(SiH₃)(OH)₂–SiH₃", "note": "Oxidation in several steps.", "ωB97M-V": 87.9, "PBE0-D3(BJ)": 74.3, "r²SCAN-D4": 54.5, "LC-ωPBE-D3(BJ)": 110.4, "ωB97M-V in C-PCM": 91.5}, {"member": "Si(SiH₃)F₂–SiH₃", "note": "Oxidation in several steps.", "ωB97M-V": 64.2, "PBE0-D3(BJ)": 49.7, "r²SCAN-D4": 24.8, "LC-ωPBE-D3(BJ)": 85.0, "ωB97M-V in C-PCM": 73.6}], "agreement": {"margin": 4.0, "all methods": {"on_each_member's_sign": {"agree": 2, "disagree": 0}, "on_each_pair's_order": {"agree": 1, "disagree": 0}}, "PBE0-D3(BJ) against ωB97M-V": {"on_each_member's_sign": {"agree": 2, "disagree": 0}, "on_each_pair's_order": {"agree": 1, "disagree": 0}, "mean_difference": -14.1, "mean_absolute_difference_as_percent_of_the_mean_size": 18.5, "mean_absolute_difference_in_changes_between_members_as_percent_of_their_mean_size": 3.8}, "r²SCAN-D4 against ωB97M-V": {"on_each_member's_sign": {"agree": 2, "disagree": 0}, "on_each_pair's_order": {"agree": 1, "disagree": 0}, "mean_difference": -36.4, "mean_absolute_difference_as_percent_of_the_mean_size": 47.9, "mean_absolute_difference_in_changes_between_members_as_percent_of_their_mean_size": 25.3}, "LC-ωPBE-D3(BJ) against ωB97M-V": {"on_each_member's_sign": {"agree": 2, "disagree": 0}, "on_each_pair's_order": {"agree": 1, "disagree": 0}, "mean_difference": 21.6, "mean_absolute_difference_as_percent_of_the_mean_size": 28.5, "mean_absolute_difference_in_changes_between_members_as_percent_of_their_mean_size": 7.2}, "ωB97M-V in C-PCM against ωB97M-V": {"on_each_member's_sign": {"agree": 2, "disagree": 0}, "on_each_pair's_order": {"agree": 1, "disagree": 0}, "mean_difference": 6.5, "mean_absolute_difference_as_percent_of_the_mean_size": 8.5, "mean_absolute_difference_in_changes_between_members_as_percent_of_their_mean_size": 24.5}}}, {"quantity": "the path's highest free energy above the separate reactants at 25 °C, in kJ/mol", "methods_and_checks": ["Each cluster is a free molecule, whose name gives the bond that breaks after a dash, or as atoms 1 and 2 of its SMILES, and one step's rate isn't a film's etch rate. The functionals' values are def2-TZVPD single points by PySCF 2.15.1, in SMD water unless another continuum is named, on B3LYP-D4's structures, which a learned potential proposed, and with B3LYP-D4's vibrations. Any CCSD(T) is Psi4 1.11's DLPNO, with MP2's correction to the basis limit and ωB97M-V's solvation. The separate reactants are the cluster alone, and the etchant with its waters, each at 1 mol/L but for water, which is pure. Every method's barrier is along the path whose top is the lowest found by ωB97M-V, though it may start from a minimum beside that path, and every method's highest free energy is on that same path, which needn't be the lowest by the other methods. These calculations missed their check against measurements. ωB97M-V's barriers are 13 kJ/mol (17%) off on average for molecules in water, and order 49 of 53 clearly different pairs rightly, but its differences are about as far off as the measured ones are large. Against films' etch rates it's 27 kJ/mol (30%) off for Si, Ge and their compounds, and 44 (54%) too low for metals' oxides. It orders only 24 of 35 clear pairs of films rightly, and wrongly makes nitride faster than silica in dilute HF, and Ge slower than Si in H₂O₂.", "In our oxidations by peroxides, ωB97M-V is on average 14 kJ/mol (about 12% of the barrier) above CCSD(T) at 100 highest saddles whose O–O is over 1.7 Å, by up to 49, but on average level with it at 292 shorter ones. So a barrier with a long O–O is probably too high, and its choice between two mechanisms with unlike O–O lengths is unreliable.", "The products' complex is the lowest oxidised form that was found, which may lie further steps beyond the last saddle."], "members": [{"member": "Si(SiH₃)(OH)₂–SiH₃", "ωB97M-V": 87.9, "PBE0-D3(BJ)": 74.3, "r²SCAN-D4": 54.5, "LC-ωPBE-D3(BJ)": 110.4, "ωB97M-V in C-PCM": 91.5}, {"member": "Si(SiH₃)F₂–SiH₃", "ωB97M-V": 64.2, "PBE0-D3(BJ)": 49.7, "r²SCAN-D4": 24.8, "LC-ωPBE-D3(BJ)": 85.0, "ωB97M-V in C-PCM": 73.6}], "agreement": {"margin": 4.0, "all methods": {"on_each_member's_sign": {"agree": 2, "disagree": 0}, "on_each_pair's_order": {"agree": 1, "disagree": 0}}, "PBE0-D3(BJ) against ωB97M-V": {"on_each_member's_sign": {"agree": 2, "disagree": 0}, "on_each_pair's_order": {"agree": 1, "disagree": 0}, "mean_difference": -14.1, "mean_absolute_difference_as_percent_of_the_mean_size": 18.5, "mean_absolute_difference_in_changes_between_members_as_percent_of_their_mean_size": 3.8}, "r²SCAN-D4 against ωB97M-V": {"on_each_member's_sign": {"agree": 2, "disagree": 0}, "on_each_pair's_order": {"agree": 1, "disagree": 0}, "mean_difference": -36.4, "mean_absolute_difference_as_percent_of_the_mean_size": 47.9, "mean_absolute_difference_in_changes_between_members_as_percent_of_their_mean_size": 25.3}, "LC-ωPBE-D3(BJ) against ωB97M-V": {"on_each_member's_sign": {"agree": 2, "disagree": 0}, "on_each_pair's_order": {"agree": 1, "disagree": 0}, "mean_difference": 21.6, "mean_absolute_difference_as_percent_of_the_mean_size": 28.5, "mean_absolute_difference_in_changes_between_members_as_percent_of_their_mean_size": 7.2}, "ωB97M-V in C-PCM against ωB97M-V": {"on_each_member's_sign": {"agree": 2, "disagree": 0}, "on_each_pair's_order": {"agree": 1, "disagree": 0}, "mean_difference": 6.5, "mean_absolute_difference_as_percent_of_the_mean_size": 8.5, "mean_absolute_difference_in_changes_between_members_as_percent_of_their_mean_size": 24.5}}}, {"quantity": "the free energy of the whole reaction with the neutral reagent, between separate molecules with no explicit water at 25 °C, in kJ/mol", "methods_and_checks": ["Each cluster is a free molecule, whose name gives the bond that breaks after a dash, or as atoms 1 and 2 of its SMILES, and one step's rate isn't a film's etch rate. The functionals' values are def2-TZVPD single points by PySCF 2.15.1, in SMD water unless another continuum is named, on B3LYP-D4's structures, which a learned potential proposed, and with B3LYP-D4's vibrations. Any CCSD(T) is Psi4 1.11's DLPNO, with MP2's correction to the basis limit and ωB97M-V's solvation. The separate reactants are the cluster alone, and the etchant with its waters, each at 1 mol/L but for water, which is pure.", "Against eight measured equilibria, ωB97M-V's net reactions are 28 kJ/mol (109%) too favourable for the four in which HF replaces a borate's OH, and 6 (47%) off on average for the rest."], "members": [{"member": "Si(SiH₃)(OH)₂–SiH₃", "ωB97M-V": -546.1, "PBE0-D3(BJ)": -519.1, "r²SCAN-D4": -534.9, "LC-ωPBE-D3(BJ)": -534.3, "CCSD(T)": -556.0, "ωB97M-V in C-PCM": -548.6}, {"member": "Si(SiH₃)F₂–SiH₃", "ωB97M-V": -549.8, "PBE0-D3(BJ)": -523.6, "r²SCAN-D4": -539.0, "LC-ωPBE-D3(BJ)": -538.9, "CCSD(T)": -560.7, "ωB97M-V in C-PCM": -552.3}], "agreement": {"margin": 4.0, "all methods": {"on_each_member's_sign": {"agree": 2, "disagree": 0}, "on_each_pair's_order": {"agree": 0, "disagree": 0, "too_close_to_tell": 1}}, "PBE0-D3(BJ) against ωB97M-V": {"on_each_member's_sign": {"agree": 2, "disagree": 0}, "on_each_pair's_order": {"agree": 0, "disagree": 0, "too_close_to_tell": 1}, "mean_difference": 26.6, "mean_absolute_difference_as_percent_of_the_mean_size": 4.9, "mean_absolute_difference_in_changes_between_members_as_percent_of_their_mean_size": null}, "r²SCAN-D4 against ωB97M-V": {"on_each_member's_sign": {"agree": 2, "disagree": 0}, "on_each_pair's_order": {"agree": 0, "disagree": 0, "too_close_to_tell": 1}, "mean_difference": 11.0, "mean_absolute_difference_as_percent_of_the_mean_size": 2.0, "mean_absolute_difference_in_changes_between_members_as_percent_of_their_mean_size": null}, "LC-ωPBE-D3(BJ) against ωB97M-V": {"on_each_member's_sign": {"agree": 2, "disagree": 0}, "on_each_pair's_order": {"agree": 0, "disagree": 0, "too_close_to_tell": 1}, "mean_difference": 11.4, "mean_absolute_difference_as_percent_of_the_mean_size": 2.1, "mean_absolute_difference_in_changes_between_members_as_percent_of_their_mean_size": null}, "CCSD(T) against ωB97M-V": {"on_each_member's_sign": {"agree": 2, "disagree": 0}, "on_each_pair's_order": {"agree": 0, "disagree": 0, "too_close_to_tell": 1}, "mean_difference": -10.4, "mean_absolute_difference_as_percent_of_the_mean_size": 1.9, "mean_absolute_difference_in_changes_between_members_as_percent_of_their_mean_size": null}, "ωB97M-V in C-PCM against ωB97M-V": {"on_each_member's_sign": {"agree": 2, "disagree": 0}, "on_each_pair's_order": {"agree": 0, "disagree": 0, "too_close_to_tell": 1}, "mean_difference": -2.5, "mean_absolute_difference_as_percent_of_the_mean_size": 0.5, "mean_absolute_difference_in_changes_between_members_as_percent_of_their_mean_size": null}}}]}